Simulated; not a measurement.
{"formula": "PbCu3V2O8Cl2", "space_group": "Ibam", "property": "effective masses", "method": {"name": "r²SCAN without spin–orbit coupling or phonons, as the bare bands' conductivity masses, averaged over each edge's carriers at 300 K", "program": "The DFT code and BoltzTraP2 26.3.1"}, "notes": ["A carrier's mass is the harmonic mean over directions.", "The distance to the next band is the least at one k-point, among the states within 0.1 eV of the edge.", "The moments are held in their order, which a real crystal may have lost at 300 K. Another order, even of nearly the same energy, can halve or double a heavy mass.", "The remaining notes are on the crystal's structure and ground state.", "r²SCAN can choose the wrong magnetic order, or give one to a crystal that really has none."], "caution": "Some of these results are doubtful; see the notes after them.", "structure": {"cell": {"a": 8.927, "b": 11.133, "c": 9.29}, "sites": [["Pb", "4a", 0, 0, 0.25], ["Cu", "4d", 0.5, 0, 0], ["Cu", "8j", 0.2495, 0.3294, 0], ["V", "8g", 0, 0.2955, 0.25], ["O", "16k", 0.098, 0.3897, 0.1343], ["O", "16k", 0.1145, 0.2023, 0.3433], ["Cl", "8j", 0.1875, 0.0842, 0]], "relaxed_in": "r²SCAN", "starting_structure": "a measured one from the Crystallography Open Database"}, "values": {"electron_mass_mₑ": 5.4, "electron_masses_by_direction_mₑ": {"along c": 2.0, "along b": 26, "along a": 35}, "electron_density_of_states_mass_mₑ": 5.4, "effective_density_of_conduction_states_at_300_K_per_cm3": 3.2e+20, "distance_to_the_next_conduction_band_of_its_spin_eV": 0.01, "hole_mass_mₑ": 1.6, "hole_masses_by_direction_mₑ": {"along b": 0.7, "along c": 4.0, "along a": 4.0}, "hole_density_of_states_mass_mₑ": 2.0, "effective_density_of_valence_states_at_300_K_per_cm3": 6.9e+19, "distance_to_the_next_valence_band_of_its_spin_eV": 0.05}, "ground_state": {"method": "r²SCAN", "program": "dft", "energy_above_hull_meV_per_atom": 0, "magnetic_order": "antiferromagnetic"}, "notes_on_the_results": {"notes": ["The gap of these bands, 0.94 eV, is well under HSE06's, 2.76, but HSE06 can overstate the gaps of such compounds, so either may be the nearer.", "The magnetic cell is twice as large as the crystal's primitive cell. That folds the bands, so the next band can be the same one, brought from another wavevector.", "The remaining notes are on the crystal's structure and ground state.", "Learned potentials relaxed some other structures of this formula and put them higher, and DFT didn't calculate them, so one may still be lower.", "Without a U, the gap in r²SCAN of a compound with moments on an open d shell can be several times too narrow."], "on_the_method": {"known_error": "We have no test on magnets or on bands as narrow as its electrons', whose masses depend strongly on the functional, and whose real carriers often hop as small polarons."}}, "run_times": {"this_property": ["r²SCAN single point with band energies, 10 runs (64 atoms, 48 k-points, spin-polarised): from 83 s (bands at 20 k-points) to 6.8 min (bands at 104 k-points) on 16 vCPUs (AMD EPYC), summing to 40 min.", "BoltzTraP2, band interpolation and Boltzmann transport (64 atoms, 28 bands, 363 irreducible k-points): 7 s on 4 vCPUs (AMD EPYC).", "Together these used 11 vCPU-hours."]}}